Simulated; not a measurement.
{"property": "migration barrier of a dopant or an impurity", "host": "ZnO", "host_structure": "wurtzite", "guest": "Ti", "defect": "interstitial Ti", "charge": 4, "unpaired_electrons": 0, "choice_of_charge": "A rough first look in r²SCAN tried the charges +4, +3 and +2, and set aside +3 and +2, for which it had no lowest form that held its carriers. This one was taken as the only one left. It needn't be the stable one at a given Fermi level.", "definition": "The highest point of the lowest path that was found on which the guest can travel without end in at least one direction, counted from the defect's lowest form (a form is a relaxed local minimum), at a fixed charge and spin. As for diffusion in equilibrium, the path needn't pass through that form, though a guest that starts there has to get out of it first. The guest may take a host atom's site while that atom stays beside it (within 3.3 Å for the lowest form, unless the path has a lower one, and about 4.7 Å on the way, or 0.3 Å more in the larger cell). It leaves out the energy to form the defect, and any trapping at others.", "method": "Plane-wave PAW DFT in our DFT code, on the host's r²SCAN lattice, with the supercell fixed and all atoms free. Forms were relaxed from many starts and joined by climbing-image elastic bands, in r²SCAN at 420 eV, in 96 sites with one mean-value k-point. The search then went on from its low forms and hops in 300 sites with one mean-value k-point. In all it took 121 relaxations and 107 bands in r²SCAN. r²SCAN's barrier is from single points on the deciding structures, at 520 eV with 2×2×2 k-points. HSE06's adds to each of those the change from r²SCAN to HSE06 in the 96-site cell, where both relaxed the forms and the bands. HSE06 had no search of its own. The barrier has no spin polarisation. Single points at 420 eV, with the searches' k-points, then tested the lowest form and the highest saddle against r²SCAN's triplet and, if that lay under 2.5 eV above, against a start with opposite spins. Warnings about magnetism can come from those. A charged cell has a uniform background, and no correction, which would nearly cancel in a barrier. There is no zero-point, thermal, spin–orbit or added dispersion term.", "known_errors": "Against measured barriers of interstitials, r²SCAN missed 13 in covalent semiconductors, mostly silicon, by 0.11 eV on average (at worst 0.75 too low); 5 of H, Li and He in TiO₂, SnO₂ and In₂O₃ by 0.42 eV on average (at worst 1.15 too low); and 10 loosely measured ones, most in nitrides, by 0.43 eV on average (at worst 1.15 too low). HSE06 did about as well. None was of a halogen or in HfO₂, ZrO₂ or Al₂O₃, and a measured barrier can include trapping or be along a harder direction. The search can miss a lower form or path. A second one, with other random starts and twice the effort, moved 3 of 97 barriers by over 0.1 eV. VASP, on the same structures, came within 0.02 eV of 18 r²SCAN barriers of closed-shell defects in hosts with a gap, on average, and 0.11 at worst.", "doubts": ["Some of these results are doubtful; see the notes after them."], "migration_barrier_eV": {"r2SCAN": 1.32, "HSE06": 1.39}, "r2SCAN_barrier_is_for_travel": "within the (0 0 1) plane", "directions": {"about": "These are r²SCAN's as relaxed, and those by extent count from form A. Directions and planes are in the conventional cell, and stand for their equivalents, which together may span more dimensions than one path does. All but the lowest had a lighter search, and so are upper bounds.", "r2SCAN_barriers_by_extent_of_travel_eV": {"within the (0 0 1) plane": 1.32, "in all three dimensions": 1.45}, "if_it_never_rests_on_a_host_site": {"r2SCAN_barrier_eV": 0.81, "from_a_form_whose_r2SCAN_energy_is_eV": 0.64, "which_is": "Ti 1.0 Å from a site of Zn, with a displaced Zn atom 2.7 Å from it. Nearest to the guest are 4 O at 1.82 to 1.87 Å."}}, "path": {"about": "Structures and energies here are r²SCAN's as relaxed, before the final single points, and energies count from form A. A letter stands for all of a form's copies by symmetry, and a hop may be taken either way. Up to five of the lowest forms are listed, with those on the path. Other atoms than those named may lie well off their sites.", "forms": {"A": {"r2SCAN_energy_eV": 0.0, "is": "Ti on a site of Zn, with a displaced Zn atom 2.8 Å from it. Nearest to the guest are 4 O at 1.82 to 1.86 Å."}, "B": {"r2SCAN_energy_eV": 0.04, "is": "Ti on a site of Zn, with a displaced Zn atom 3.1 Å from it. Nearest to the guest are 4 O at 1.83 to 1.85 Å."}, "C": {"r2SCAN_energy_eV": 0.64, "is": "Ti 1.0 Å from a site of Zn, with a displaced Zn atom 2.7 Å from it. Nearest to the guest are 4 O at 1.82 to 1.87 Å."}, "D": {"r2SCAN_energy_eV": 0.66, "is": "Ti between the sites. Nearest to the guest are 4 O at 1.83 to 1.99 Å."}, "E": {"r2SCAN_energy_eV": 0.67, "is": "Ti between the sites. Nearest to the guest are 5 O at 1.77 to 1.99 Å."}}, "hops": [{"hop": 1, "between": ["E", "A"], "largest_moves": "Zn by 1.9 Å and Ti by 1.7 Å", "r2SCAN_energies_along_it_eV": [0.67, 0.82, 1.21, 1.32, 0.76, 0.02, 0.0], "is_the_highest": true}, {"hop": 2, "between": ["D", "E"], "largest_moves": "Zn by 0.7 Å", "r2SCAN_energies_along_it_eV": [0.66, 0.67, 0.67, 0.68, 0.67]}, {"hop": 3, "between": ["A", "A"], "largest_moves": "Zn by 0.9 Å, Zn by 0.8 Å and Zn by 0.8 Å", "r2SCAN_energies_along_it_eV": [0.0, 0.02, 0.02, 0.02, 0.0]}], "a_sequence_of_hops_that_repeats": [1, 2, 2, 1, 3], "at_the_highest_saddle": "Nearest to the guest are 4 O at 1.81 to 1.97 Å."}, "r2SCAN_as_relaxed_by_sites_in_the_supercell_eV": {"96": 1.41, "300": 1.32, "96, for the larger cell's form and saddle": 1.38}, "structures": {"about": "The cells are the host's r²SCAN ones. The atoms are those within 4.5 Å of the guest, in Å from it, as r²SCAN relaxed them. The saddle needn't lie beside the lowest form.", "space_group": "P6_3mc (186)", "conventional_cell_ang": [[3.235, 0.0, 0.0], [-1.618, 2.802, 0.0], [0.0, 0.0, 5.211]], "supercell_ang": [[0.0, 0.0, -15.634], [8.088, -14.008, 0.0], [-8.088, -14.008, 0.0]], "lowest_form": ["Ti 0.00 0.00 0.00", "O 0.03 -0.02 1.82", "O -1.49 0.81 -0.70", "O 0.09 -1.76 -0.52", "O 1.53 0.74 -0.75", "Zn 1.39 -1.38 -1.96", "Zn -1.68 0.93 2.56", "Zn 1.74 0.92 2.57", "Zn -1.60 2.83 -0.12", "O 0.16 -0.19 -3.25", "Zn 0.02 -2.00 2.58", "Zn -3.29 -0.11 -0.12", "Zn -1.55 0.83 -2.79", "Zn 1.68 2.84 -0.13", "Zn -1.64 -2.92 -0.12", "Zn 3.38 -0.08 -0.08", "Zn 1.79 -3.07 0.09", "Zn 1.74 1.02 -2.93", "O -1.57 2.73 1.82", "O 1.65 2.71 1.81", "O -3.18 -0.07 1.83", "O -1.56 -2.85 1.83", "O 0.04 3.64 -0.79", "O 3.10 -1.88 -0.90", "O 3.25 -0.08 1.84", "O -3.17 -1.94 -0.80", "O 1.66 -2.86 1.96", "Zn -0.16 -2.09 -3.76", "Zn 0.04 3.69 2.47"], "highest_saddle": ["Ti 0.00 0.00 0.00", "O -0.21 0.92 1.54", "O 1.42 -0.06 -1.17", "O -1.64 -0.17 -0.84", "O 0.83 -1.46 1.04", "Zn 1.51 -2.20 -0.69", "Zn 1.57 -0.04 2.28", "O -0.26 2.50 -1.21", "Zn -1.90 -2.20 -0.51", "Zn -1.93 -0.15 2.26", "Zn -1.66 1.34 -2.10", "O -1.91 -1.93 1.45", "O -0.22 -2.93 -1.21", "Zn 3.14 0.85 -0.54", "O 3.05 0.82 1.43", "Zn 1.41 -0.08 -3.20", "Zn -0.29 -2.88 2.06", "Zn -0.18 2.82 2.17", "Zn -3.60 0.79 -0.32", "O -0.28 0.86 -3.68", "Zn 1.39 3.53 -0.56", "O -3.45 0.84 1.57", "Zn -1.73 3.65 -0.46", "O 1.42 3.60 1.41", "O 3.05 2.68 -1.18", "O -3.25 2.52 -1.23", "O -1.81 3.63 1.48", "Zn -0.04 2.88 -3.23", "Zn -0.17 -3.00 -3.19", "O 1.44 -0.11 4.15", "Zn -1.80 -0.35 -4.03", "O 1.42 -1.96 -3.72", "O 3.12 -2.96 -1.19"]}, "notes_on_the_results": {"doubts": ["In r²SCAN a form with the displaced host atom further from the guest, or the host further rearranged, lies up to 0.5 eV below the lowest compact form. It isn't the zero here, so the barrier may be too low by that much, or the defect may break up before it travels."]}, "warnings_in_any_run_including_those_set_aside": {"cutoff_below_recommended": "The cutoff of 420 eV is below the recommended 500 eV.", "changed_orbitals": "An atom's p, d or f electrons moved to other orbitals or atoms between two SCF runs.", "lost_moment": "An atom or the cell lost its initial magnetic moment.", "neb_end_point": "The first end point is at least 0.173 eV higher than another geometry on the same side of the energy maximum, so the barrier from this end point is underestimated.", "no_starting_moments": "The calculation may have missed a lower-energy magnetic state."}, "run_times": ["a first look at one charge, with several r²SCAN relaxations side by side, in our DFT code (97 atoms): 385 s on 16 vCPUs (AMD EPYC).", "a stretch of the search, which is many r²SCAN relaxations and elastic bands, in our DFT code, 8 runs (97 to 301 atoms): 1,897 to 7,238 s each on 16 vCPUs (AMD EPYC).", "r²SCAN single point, in our DFT code, 2 runs (97 atoms): 21 s each on 16 vCPUs (AMD EPYC).", "r²SCAN single point, at the higher cutoff and on the finer mesh, in our DFT code, 4 runs (301 atoms): 394 to 562 s each on 16 vCPUs (AMD EPYC).", "relaxations in r²SCAN and then in HSE06, in our DFT code, 2 runs (97 atoms): 112 to 125 s each on 16 vCPUs (AMD EPYC).", "elastic bands in r²SCAN and then in HSE06, with their ends' relaxations, in our DFT code, 2 runs (97 atoms): 667 to 705 s each on 16 vCPUs (AMD EPYC).", "HSE06 single point, in our DFT code (97 atoms): 85 s on 16 vCPUs (AMD EPYC).", "r²SCAN single points that test a closed shell against spin-polarised states, in our DFT code (301 atoms): 755 s on 16 vCPUs (AMD EPYC).", "r²SCAN and HSE06 single points that test a closed shell against spin-polarised states, in our DFT code, 2 runs (97 atoms): 392 to 429 s each on 16 vCPUs (AMD EPYC)."]}